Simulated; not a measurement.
{"formula": "C3H6Br2Cu2N6", "space_group": "P2_1/m", "property": "relaxed structure and formation energy", "method": {"name": "r²SCAN+rVV10", "program": "dft", "known_error": "On molecular and organic crystals with hydrogen in our tests, none with a Hubbard U, it put 14 formation energies 0.1 eV per atom below their measured enthalpies, and made volumes 5% too small, on average. Its competing phases and elements may have used any of our builds. Put on one zero, their energies agreed within 0.13 meV per atom in nine of ten, but about one magnetic run in fifty ended in another state."}, "notes": ["The hull is built from a list of measured and predicted phases of these elements, in the same method. Most of those were relaxed by a learned potential and then loosely by DFT, which in a few left the potential's cell as it was.", "In our tests the cohesive energies of 22 transition metals missed by 0.4 eV per atom on average, and a compound carries its elements' errors in proportion.", "The formation energy leaves out zero-point energy, which matters with so much hydrogen, and in our tests those of compounds rich in N–H bonds lay 0.06 to 0.19 eV per atom below their measured enthalpies.", "An organic compound can lie far above the hull and still keep, since its bonds change only over high barriers.", "The groups are judged by their atoms' distances, and leave out bonds to metals.", "A label such as C1 counts that element's sites, in the structure's order.", "The formation energy is relative to fcc Cu, graphite, N₂ molecules, H₂ molecules and solid Br₂.", "Our list of phases has no other structure of this formula, so none was compared.", "r²SCAN binds monovalent Cu in halides too weakly against divalent Cu and the metal, by 0.3 to 0.5 eV for each Cu atom in our tests against measurement. So it makes the real CuCl, CuBr and CuI unstable, and halides with less Cu too stable.", "r²SCAN+rVV10 puts Cu's and Ag's filled d levels too high, so such a compound's gap is typically 0.6 to 1.1 eV too narrow, and can close."], "caution": "Some of these results are doubtful; see the notes after them.", "values": {"formation_energy_eV_per_atom": -0.264, "energy_above_hull_meV_per_atom": 50, "cohesive_energy_eV_per_atom": 4.32, "band_gap_eV": 2.72, "gap_is_direct": true, "least_direct_gap_eV": 2.72, "density_g_per_cm3": 3.09, "volume_Å3_per_atom": 11.69, "magnetic_order": "none", "covalent_groups_of_non_metals_per_formula_unit": {"C3H6N6": 1}, "dimensions_of_bonding": 2, "is_polar": false, "nearest_neighbours_Å": {"N–H": 1.01, "C–N": 1.33, "Cu–N": 1.98, "Cu–Br": 2.49}, "neighbours": {"Cu": "1 N at 1.98 Å, 3 Br (1 at 2.49, 1 at 2.51 and 1 at 2.56 Å) and 1 Cu at 2.57 Å [CuNBr₃, with angles of 95, 106, 118 and 120°]", "C1 and C2": "3 N at 1.33 to 1.36 Å", "N1 and N3": "2 H at 1.01 Å (119° apart) and 1 C at 1.33 Å", "N2": "2 C at 1.33 Å (116° apart)", "N4": "2 C at 1.35 and 1.36 Å (115° apart) and 1 Cu at 1.98 Å", "H1, H2 and H3": "1 N at 1.01 Å, facing 1 Br at 2.53 to 2.70 Å (N–H···Br 144 to 165°)", "Br": "3 Cu (1 at 2.49, 1 at 2.51 and 1 at 2.56 Å)"}, "lowest_mixture_of_other_formulas": [{"formula": "NH4Br", "space_group": "P-43m", "share_of_atoms": 0.474, "formation_energy_eV_per_atom": -0.6, "structure_is_from": "the Materials Project"}, {"formula": "N2", "space_group": "P4_2/mnm", "share_of_atoms": 0.237, "formation_energy_eV_per_atom": -0.047, "structure_is_from": "the Materials Project"}, {"formula": "C", "share_of_atoms": 0.158}, {"formula": "Cu", "share_of_atoms": 0.086}, {"formula": "Cu3Br4", "space_group": "P-43m", "share_of_atoms": 0.046, "formation_energy_eV_per_atom": -0.405, "structure_is_from": "OQMD"}], "energy_above_that_mixture_meV_per_atom": 50}, "structure": {"cell": {"a": 3.742, "b": 16.17, "c": 7.446, "beta": 99.51}, "sites": [["Cu", "4f", 0.1691, 0.0692, 0.0273], ["C", "2e", 0.1841, 0.25, 0.0767], ["C", "4f", 0.0186, 0.1803, 0.3173], ["N", "2e", 0.2871, 0.25, 0.9137], ["N", "2e", 0.96, 0.25, 0.4031], ["N", "4f", 0.0386, 0.6094, 0.6006], ["N", "4f", 0.1321, 0.1761, 0.1532], ["H", "4f", 0.0354, 0.5553, 0.6679], ["H", "4f", 0.1546, 0.6114, 0.4875], ["H", "4f", 0.3473, 0.196, 0.8571], ["Br", "4f", 0.398, 0.5559, 0.2039]], "relaxed_in": "r²SCAN+rVV10", "before_relaxation": {"source": "a measured one from the Crystallography Open Database", "space_group": "P2_1/m", "cell": {"a": 3.872, "b": 16.647, "c": 7.377, "beta": 99.07}, "sites": [["Cu", "4f", 0.2245, 0.0737, 0.0226], ["C", "2e", 0.2298, 0.25, 0.0747], ["C", "4f", 0.0578, 0.1824, 0.3153], ["N", "2e", 0.3457, 0.25, 0.9147], ["N", "2e", 0.9941, 0.25, 0.4007], ["N", "4f", 0.0036, 0.6131, 0.6048], ["N", "4f", 0.177, 0.1782, 0.1514], ["H", "4f", 0.049, 0.569, 0.685], ["H", "4f", 0.068, 0.614, 0.525], ["H", "4f", 0.391, 0.207, 0.868], ["Br", "4f", 0.3543, 0.5553, 0.2021]]}}, "measured": ["The calculation began from the structure of COD 4339059 (Zhang et al., Inorganic chemistry, 2007, doi:10.1021/ic7005138)."], "notes_on_the_results": {"notes": ["DFT reaches this structure both by itself and after a learned potential has taken the relaxation's first steps. No distortion of lower symmetry was looked for, except any that an order of spins or orbitals brings, so the crystal may be unstable against one.", "In a separate calculation of its elastic constants at 0 K, a strain lowered the structure's energy, so it came out mechanically unstable. These values are for it undistorted.", "Its volume ends 5% smaller than in the measured structure from which it began. The calculation leaves out thermal and zero-point expansion.", "Through its 1 N and 3 Br, Cu shares edges with 2 Cu, and corners with 2 Cu (Cu–Br–Cu 95°) and 2 C. Through its 3 N, C1 shares corners with 2 Cu and 2 C (C–N–C 115°). Through its 3 N, C2 shares corners with 1 Cu and 2 C (C–N–C 115 to 116°).", "The strongest bonds, judged by their lengths, form layers, and the shortest contact between those is H–Br at 2.59 Å. Between atoms other than H it is N–Br at 3.55 Å.", "No moments survive from a start with parallel spins.", "The band gap is direct, at Γ."]}, "run_times": {"relaxation_and_ground_state": ["The learned potential PET-MAD, first guess at the structure, which DFT may not use (38 atoms): 19 s on 4 vCPUs (Intel Xeon).", "r²SCAN+rVV10 single point, 2 runs (38 atoms, 20 k-points, spin-polarised): 37 to 38 s each on 4 vCPUs (Intel Xeon).", "r²SCAN+rVV10 relaxation, 3 runs (38 atoms): from 43 s (16 k-points, 8 steps) to 1.8 min (16 k-points, 6 steps) on 4 vCPUs, summing to 3.4 min.", "r²SCAN+rVV10 relaxation (38 atoms, 100 k-points, 2 steps): 12 s on 16 vCPUs (AMD EPYC).", "r²SCAN+rVV10 single point with band energies, 2 runs (38 atoms, 24 k-points): 17 s (bands at 11 k-points) and 38 s (bands at 75 k-points) on 4 vCPUs (AMD EPYC 9R45).", "Together these used 27 vCPU-minutes."]}}